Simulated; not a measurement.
{"formula": "Sr3Pd2Au2Ge4", "space_group": "Immm", "property": "relaxed structure and formation energy", "method": {"name": "r²SCAN", "program": "dft", "known_error": "On alloys and other crystals with few anions or none in our tests, it missed measured formation enthalpies by 0.05 eV per atom and volumes by 1.5% on average. Its competing phases and elements may have used any of our builds. Put on one zero, their energies agreed within 0.13 meV per atom in nine of ten, but about one magnetic run in fifty ended in another state."}, "notes": ["A learned potential took the relaxation's first steps, and DFT finished it. No distortion of lower symmetry was looked for, except any that an order of spins or orbitals brings, so the crystal may be unstable against one.", "The values with spin–orbit coupling rest on a further run, with no atom moved. All the others leave it out.", "The hull is built from a list of measured and predicted phases of these elements, in the same method. Most of those were relaxed by a learned potential and then loosely by DFT, which in a few left the potential's cell as it was.", "In our tests the cohesive energies of 22 transition metals missed by 0.4 eV per atom on average, and a compound carries its elements' errors in proportion.", "The states at the Fermi level are averaged over about 0.1 eV.", "A label such as Sr1 counts that element's sites, in the structure's order.", "The formation energy is relative to fcc Sr (ferromagnetic in r²SCAN, unlike the real metal; the moments lower that metal by about 8 meV per Sr atom), fcc Pd (ferromagnetic in r²SCAN, unlike the real metal; the moments lower that metal by about 10 meV per Pd atom), fcc Au and diamond Ge."], "values": {"formation_energy_eV_per_atom": -0.667, "energy_above_hull_meV_per_atom": 83, "cohesive_energy_eV_per_atom": 3.93, "band_gap_eV": 0.0, "states_at_fermi_level_per_eV_per_atom": 0.53, "unenhanced_sommerfeld_coefficient_mJ_per_K2_per_mol_of_atoms": 1.26, "density_g_per_cm3": 7.68, "volume_Å3_per_atom": 22.81, "magnetic_order": "none", "formation_energy_with_spin_orbit_eV_per_atom": -0.671, "band_gap_with_spin_orbit_eV": 0.0, "states_at_fermi_level_with_spin_orbit_per_eV_per_atom": 0.53, "dimensions_of_bonding": 3, "is_polar": false, "nearest_neighbours_Å": {"Ge–Ge": 2.45, "Pd–Ge": 2.46, "Au–Ge": 2.63, "Sr–Pd": 3.28, "Sr–Ge": 3.32}, "neighbours": {"Sr1": "4 Pd at 3.28 Å and 8 Ge at 3.39 Å", "Sr2": "6 Ge (2 at 3.32 and 4 at 3.38 Å), 4 Au (2 at 3.38 and 2 at 3.49 Å) and 4 Pd at 3.41 Å [1 more Ge at 4.03 Å]", "Pd": "3 Ge (1 at 2.46 and 2 at 2.51 Å) and 6 Sr (2 at 3.28 and 4 at 3.41 Å)", "Au": "4 Ge (2 at 2.63 and 2 at 2.67 Å), 4 Au at 3.16 Å and 4 Sr (2 at 3.38 and 2 at 3.49 Å)", "Ge1": "1 Ge at 2.45 Å, 2 Pd at 2.51 Å and 6 Sr (2 at 3.32 and 4 at 3.39 Å)", "Ge2": "1 Pd at 2.46 Å, 4 Au (2 at 2.63 and 2 at 2.67 Å) and 4 Sr at 3.38 Å [1 more Sr at 4.03 Å]"}, "lowest_mixture_of_other_formulas": [{"formula": "SrAuGe", "space_group": "Imm2", "share_of_atoms": 0.545, "formation_energy_eV_per_atom": -0.752, "structure_is_from": "our own calculations"}, {"formula": "SrPd2Ge2", "space_group": "I4/mmm", "share_of_atoms": 0.455, "formation_energy_eV_per_atom": -0.731, "structure_is_from": "the Materials Project"}], "energy_above_that_mixture_meV_per_atom": 76}, "structure": {"cell": {"a": 4.439, "b": 4.503, "c": 25.097}, "sites": [["Sr", "2a", 0, 0, 0], ["Sr", "4j", 0.5, 0, 0.1462], ["Pd", "4j", 0.5, 0, 0.4047], ["Au", "4i", 0, 0, 0.2475], ["Ge", "4i", 0, 0, 0.4512], ["Ge", "4j", 0.5, 0, 0.3066]], "relaxed_in": "r²SCAN", "before_relaxation": {"source": "a calculated one from the Open Quantum Materials Database", "space_group": "Immm", "cell": {"a": 4.481, "b": 4.542, "c": 25.357}, "sites": [["Sr", "2a", 0, 0, 0], ["Sr", "4j", 0.5, 0, 0.147], ["Pd", "4j", 0.5, 0, 0.4046], ["Au", "4i", 0, 0, 0.249], ["Ge", "4i", 0, 0, 0.4508], ["Ge", "4j", 0.5, 0, 0.3066]]}}, "notes_on_the_results": {"notes": ["The crystal lies 83 meV per atom above another structure of this formula, one from OQMD in space group Immm too but with its atoms arranged differently. That structure has a formation energy of −0.750 eV per atom and 22.7 Å³ per atom, and is listed with 11 atoms in its primitive cell. On its own mesh of k-points, that structure's gap is zero in r²SCAN.", "No lower state came from starting with parallel spins."]}, "run_times": {"relaxation_and_ground_state": ["The learned potential PET-MAD, first guess at the structure, which DFT may not use (11 atoms): 17 s on 4 vCPUs (AMD EPYC).", "r²SCAN single point, 4 runs (11 atoms): from 13 s (128 k-points, light settings) to 30 s (128 k-points, spin-polarised, light settings) on 4 vCPUs (Intel Xeon), summing to 88 s.", "r²SCAN single point (11 atoms, 432 k-points): 16 s on 16 vCPUs (Intel Xeon).", "r²SCAN relaxation, 2 runs (11 atoms): 11 s (144 k-points, 4 steps) and 31 s (432 k-points, 5 steps) on 16 vCPUs (Intel Xeon).", "r²SCAN single point with band energies (11 atoms, 200 k-points, bands at 171 k-points): 37 s on 16 vCPUs (Intel Xeon).", "r²SCAN single point with density of states (11 atoms, 147 k-points, 1,176-point k-mesh for the density of states): 27 s on 16 vCPUs (Intel Xeon).", "r²SCAN+SOC single point with density of states (11 atoms, 147 k-points, 1,176-point k-mesh for the density of states): 94 s on 16 vCPUs (Intel Xeon).", "Together these used 65 vCPU-minutes."]}}